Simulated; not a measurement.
{"formula": "ZnCrN2", "space_group": "Pna2_1", "property": "dielectric response", "method": {"name": "PBEsol+U (U = 2.8 eV on Cr) perturbation theory, at 0 K", "program": "dft", "known_error": "In our tests of PBEsol on magnetic insulators, nearly all with a U, the electronic permittivity was typically 17% above the measured one (17 crystals, whose mean errors ran from 5 to 40%), and the static one typically 15% off, mostly too high, and at worst by about 43% (19, many measured at room temperature)."}, "notes": ["HSE06, or a U, can also open a gap in a crystal that is really a metal, and an insulator's response then doesn't apply to it.", "The remaining notes are on the crystal's structure and ground state.", "r²SCAN can give a metal moments that are too large, or that the real one lacks, and can choose the wrong order."], "caution": "Some of these results are doubtful; see the notes after them.", "values": {"static_permittivity": null, "electronic_permittivity": null, "ionic_permittivity": null, "refractive_index": null, "principal_refractive_indices": null, "birefringence": null, "reflectance_below_the_gap": null, "electronic_polarisability_Å3_per_formula_unit": null, "static_permittivity_tensor": null, "electronic_permittivity_tensor": null, "born_charges_e": null, "infrared_active_frequencies_cm-1": null, "permittivity_that_each_adds": null, "other_optical_frequencies_cm-1": null, "highest_polar_longitudinal_frequency_cm-1": null}, "structure": {"cell": {"a": 5.511, "b": 6.328, "c": 5.162}, "sites": [["Zn", "4a", 0.0891, 0.122, 0], ["Cr", "4a", 0.076, 0.6268, 0.0025], ["N", "4a", 0.0667, 0.612, 0.641], ["N", "4a", 0.1007, 0.1394, 0.6058]], "relaxed_in": "r²SCAN", "starting_structure": "a calculated one from the Materials Project"}, "ground_state": {"method": "r²SCAN", "program": "dft", "energy_above_hull_meV_per_atom": 57, "magnetic_order": "ferromagnetic"}, "notes_on_the_results": {"notes": ["No permittivity is given. In r²SCAN the gap is under 0.3 eV, so the crystal was relaxed again in PBEsol+U, with a U of 2.8 eV on Cr. These results are for that crystal, and the structure that is given is the one from which it began. The new cell is 0.5% smaller. In PBEsol+U the crystal has no gap, so it screens a steady field completely.", "The crystal has no gap in r²SCAN, and a separate run found one of 0.51 eV in HSE06.", "The remaining notes are on the crystal's structure and ground state.", "The ground state's bands, in r²SCAN, touch or overlap only slightly, and that functional can close a real gap."]}, "run_times": {"this_property": ["r²SCAN+U single point, 8 runs (16 atoms, spin-polarised): from 17 s (36 k-points, light settings) to 35 s (54 k-points) on 4 vCPUs, summing to 3.2 min.", "r²SCAN+U single point, 2 runs (16 atoms, spin-polarised): 23 s (256 k-points) and 37 s (490 k-points) on 16 vCPUs (AMD EPYC).", "r²SCAN+U search for the lowest filling of the orbitals, 2 runs (16 atoms, 3×3×3 k-mesh, spin-polarised, light settings): 22 to 23 s each on 4 vCPUs (AMD EPYC).", "r²SCAN+U relaxation (16 atoms, 96 k-points, spin-polarised, 4 steps): 17 s on 16 vCPUs (AMD EPYC).", "PBEsol+U single point, 8 runs (16 atoms, spin-polarised): from 13 s (36 k-points, light settings) to 29 s (54 k-points) on 4 vCPUs (AMD EPYC), summing to 2.5 min.", "PBEsol+U single point (16 atoms, 504 k-points, spin-polarised): 24 s on 16 vCPUs (AMD EPYC).", "PBEsol+U search for the lowest filling of the orbitals, 2 runs (16 atoms, 3×3×3 k-mesh, spin-polarised, light settings): 14 s each on 4 vCPUs (AMD EPYC).", "PBEsol+U relaxation (16 atoms, 200 k-points, spin-polarised, 5 steps): 28 s on 16 vCPUs (AMD EPYC).", "PBEsol+U single point with band energies, 7 runs (16 atoms, 504 k-points, spin-polarised): from 22 s (bands at 15 k-points) to 50 s (bands at 350 k-points) on 16 vCPUs (AMD EPYC), summing to 4.0 min.", "Together these used 2.1 vCPU-hours."]}}